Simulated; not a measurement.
{"formula": "NdBi2O4Br", "space_group": "P4/mmm", "property": "point defect", "of": {"defect": "Mg on Nd's site"}, "method": {"name": "r²SCAN supercell at one k-point, searched from several starting structures in PBEsol, corrected for its size, and set against HSE06's band edges", "program": "VASP 6.6.1, with our DFT code for the band edges and the permittivity, and pydefect 0.10.1 for the correction", "known_error": "Twenty-four acceptors' levels were 0.26 eV from measured ones on average, and mostly too deep; formation energies were 0.5 eV off for Schottky and Frenkel pairs, nearly all in halides, and a like calculation of neutral oxygen vacancies was 0.8 eV off."}, "notes": ["Charges from +3 to −1 were calculated, in a supercell of 64 atoms whose images lie 11.2 Å apart. There, at one mean-value k-point, away from Γ, VASP relaxed 16 defect structures with PBEsol, and then, with r²SCAN, the best at each charge that the defect held. A relaxation stops, often at its first step in the second functional, once it is predicted to gain under 4 meV more in the first or 8 meV in the second, and that gain is counted. One that runs out of steps may have up to 50 meV left. The size correction (after Kumagai and Oba) uses a static permittivity of 15 to 35 by axis.", "The competing phases have Nd only as trivalent, so a real phase with another valence could raise the defect's least cost.", "Br₂ and O₂ are taken as no richer than at 1000 K and 1 bar, and all else is at 0 K.", "This Mg has no valence electron left to give once the defect's charge is −1, so at +1 the further holes are on the host's atoms. Only the nearest neighbours are listed, so longer bonds may be left out.", "The remaining notes are on the crystal's structure and ground state.", "Nd is calculated as trivalent, with its 4f electrons held in the core, so their moment and levels are left out. Its PAW file is pslibrary's, regenerated with an added f projector that was set by agreement with VASP.", "The gap in r²SCAN is typically 20 to 30% too narrow, by our tests.", "With spin–orbit coupling a gap in r²SCAN is usually too narrow, so it needn't be nearer the real one than the gap without.", "The ground state's values with spin–orbit coupling are our DFT code's without it, plus the changes that VASP finds in r²SCAN, since our DFT code can't add it with our PAW files that hold 4f electrons in the core."], "caution": "Some of these results are doubtful; see the notes after them.", "values": {"host_band_gap_eV": 2.14, "stable_charges": [2, 1, -1], "further_charges_may_be_stable": true, "transition_levels": [{"charges": "+2/+1", "above_valence_band_eV": 0.5, "below_conduction_band_eV": 1.64}, {"charges": "+1/-1", "above_valence_band_eV": 0.6, "below_conduction_band_eV": 1.54}], "formation_energy_with_fermi_level_at_valence_band_top_eV": {"+2": 1.06, "+1": 1.56, "-1": 2.75}, "formation_energy_with_fermi_level_in_mid_gap_eV": 1.68, "growth_for_these_energies": {"favours_the_defect": "most", "chemical_potentials_from_elements_at_0_K_eV": {"Mg": -4.85, "Nd": -8.11}, "in_equilibrium_with": ["O₂ gas at 1000 K and 1 bar", "solid Bi₄O₅Br₂ from the Materials Project", "solid MgO from the Materials Project"]}, "unpaired_electrons_outside_4f_shells": {"+2": 1, "+1": 0, "-1": 0}}, "structure": {"cell": {"a": 3.945, "c": 9.344}, "sites": [["Nd", "1a", 0, 0, 0], ["Bi", "2h", 0.5, 0.5, 0.272], ["O", "4i", 0, 0.5, 0.1571], ["Br", "1b", 0, 0, 0.5]], "relaxed_in": "r²SCAN", "starting_structure": "a measured one from the Crystallography Open Database"}, "ground_state": {"method": "r²SCAN", "program": "our DFT code", "energy_above_hull_meV_per_atom": 0, "magnetic_order_without_4f_moments": "none"}, "notes_on_the_results": {"notes": ["Aligned by the mean electrostatic potential, HSE06's valence-band top lies 0.41 eV below r²SCAN's, and its conduction-band bottom 0.12 eV above r²SCAN's, whose gap is 1.61 eV with the supercell's settings. These values leave out spin–orbit coupling, which narrows the ground state's gap by 0.17 eV. The 4f electrons of Nd are held in the core, so any band edge, level or trapping that they would bring is left out. Unless it is said below, a deep level stays put while those edges move, so its depth changes by that edge's shift.", "The level (+1/−1) takes more than one electron at once, but there the charge 0 lies 0.06 eV higher with its hole self-trapped (and its self-interaction taken out), so near that a negative U isn't shown.", "At a charge of −1, it has 8 O at 2.36 to 2.39 Å, where Nd had 8 O at 2.46 Å. At a charge of +1, it has 7 O at 2.17 to 2.50 Å, where Nd had 8 O at 2.46 Å (of which 1 O is now 2.94 Å away), and lies 0.3 Å off the site, and one O atom has moved 1.5 Å off its site, and two O have formed a bond of 1.51 Å. At a charge of +2, with one unpaired electron and 86% of the atoms' spin on two O, it has 7 O at 2.11 to 2.41 Å, where Nd had 8 O at 2.46 Å (of which 1 O is now 2.94 Å away), and lies 0.4 Å off the site, and one O atom has moved 1.4 Å off its site, and two O have formed a bond of 1.36 Å.", "The following capture's numbers are only for information, and aren't settled, since one of its two states is never stable. At a charge of 0 the defect can capture an electron from the conduction-band bottom, which frees 1.60 eV. The atoms then move, by 6.1 amu^½ Å in mass-weighted distance, and give 0.92 eV to phonons, so the emission peaks at 0.68 eV. Of that relaxation, 0.28 eV is the correction for the cell's size, mostly for the ions' polarisation beyond it. The motion and its forces are only those within the cell. By the forces that set off that motion, the phonons' mean energy is 37 meV, and so the Huang–Rhys factor is 25. That makes the band 0.44 eV wide at half its height in the cold, and 0.56 eV at 300 K. The two states' parabolas cross 0.12 eV up, which is the classical barrier to capture without light. Any error in HSE06's gap passes into these energies. This capture is at the level (0/−1), 0.54 eV above the valence-band top and 1.60 eV below the conduction-band bottom. That isn't among the levels above, since the state at a charge of 0 misses being stable by 0.06 eV where it comes nearest. In that state the hole traps itself. 68% of its orbital is on one O, with 8% on another O nearby. The first O's 2 bonds to Bi, of 2.21 Å, lengthen by between 0.04 and 0.08 Å, its bond to Mg, of 2.38 Å, lengthens by 0.66 Å, and its bond to Nd, of 2.45 Å, lengthens by 0.09 Å. The O moves 0.38 Å relative to those neighbours.", "With the Fermi level at the valence-band top, the formation energy is 2.21 eV at a charge of 0. By these runs that charge is never stable.", "The remaining notes are on the crystal's structure and ground state.", "The ground state's band edges weren't searched for again with spin–orbit coupling, so its gap with that may be too wide."]}, "run_times": {"this_property": ["Our DFT code, r²SCAN single point, 2 runs (8 atoms): 5 s (64 k-points) and 6 s (256 k-points) on 4 vCPUs (Intel Xeon).", "Our DFT code, HSE06 single point with band energies (8 atoms, 64 k-points, bands at 1 k-point): 20 s on 16 vCPUs (Intel Xeon).", "Our DFT code, r²SCAN single point with band energies (8 atoms, 128 k-points, bands at 4 k-points): 5 s on 4 vCPUs (AMD EPYC).", "Our DFT code, r²SCAN DFPT Γ-point phonons, permittivity and Born charges with their ground state (8 atoms, 100 k-points, 400-point k-mesh for the field's response in a reduced basis, 1,176-point k-mesh for the sum of the electric susceptibility): 61 s on 16 vCPUs (AMD EPYC).", "pydefect, finite-size charge corrections, 23 runs: 2 to 4 s each on 4 vCPUs, summing to 64 s.", "Its runs, timed or not, include those on the perfect crystal, and any on an element, but not those behind its hull of competing phases."]}}